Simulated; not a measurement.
{"formula": "MoCr4Ru", "space_group": "F-43m", "property": "electric field gradients and quadrupole couplings", "method": {"name": "r²SCAN", "program": "dft", "known_error": "In our tests on 74 crystals, 83 quadrupole couplings of various elements lay typically 10% from the measured ones, and within 25% four times in five, though small ones can be far off."}, "notes": ["The gradients are for atoms at rest. Vzz is the tensor's principal value of largest size. A coupling is the size of eQVzz/h, for the isotope's tabulated quadrupole moment Q (Stone, IAEA, INDC(NDS)-0833, 2021).", "The remaining notes are on the crystal's structure and ground state.", "r²SCAN puts the magnetic metals Cr, Fe and Co too low in energy beside many of their compounds, so one that has been made can seem unstable, most of all where that element is among its competing phases."], "structure": {"cell": {"a": 6.695}, "sites": [["Mo", "4a", 0, 0, 0], ["Cr", "16e", 0.6264, 0.6264, 0.6264], ["Ru", "4c", 0.25, 0.25, 0.25]], "relaxed_in": "r²SCAN", "starting_structure": "a calculated one from the Alexandria database"}, "values": {"sites": {"Mo": {"Vzz_1e21_V_per_m2": 0.0}, "Cr": {"Vzz_1e21_V_per_m2": -1.52, "asymmetry": 0.0, "Vzz_axis": "along ⟨111⟩", "isotope": "53Cr", "quadrupole_coupling_size_MHz": 5.52, "highest_NQR_line_MHz": 2.76}, "Ru": {"Vzz_1e21_V_per_m2": 0.0}}}, "ground_state": {"method": "r²SCAN", "program": "dft", "energy_above_hull_meV_per_atom": 297, "magnetic_order": "none"}, "notes_on_the_results": {"notes": ["Among the atoms of Cr, Vzz lies along 4 different directions.", "By Löwdin's projections, Cr's d orbitals hold 5.20 electrons, and dxy + dx²−y² − (dxz + dyz)/2 − dz² is −0.14, with z along the axis of Vzz. These counts move charge from anions to cations, so they compare only between sites with like neighbours, and to about 0.03 electron. A positive imbalance makes Vzz more positive, but uneven p orbitals, which aren't counted, often outweigh it."]}, "run_times": {"this_property": ["r²SCAN single point with electric field gradients, 2 runs (6 atoms): 9 s (14×14×14 k-mesh) and 33 s (17×17×17 k-mesh) on 4 vCPUs.", "r²SCAN single point (6 atoms, 11×11×11 k-mesh): 6 s on 4 vCPUs (AMD EPYC).", "Together these used 3.2 vCPU-minutes."]}}